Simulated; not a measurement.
{"formula": "NaEuGeO4", "space_group": "Pnma", "property": "lattice thermal conductivity", "of": {"temperature_K": 600}, "method": {"name": "the phonons' Boltzmann equation with three-phonon, four-phonon and isotope scattering but none by spins, and wave-like tunnelling between branches, on forces from r²SCAN", "program": "The DFT code, phono3py 4.13 and FourPhonon 1.3, with our own scripts for the force constants", "known_error": "In our test of r²SCAN near 300 K on 7 crystals with such strongly damped phonons, it was typically a factor of 1.4 from the measured value, and mostly too low. None of those was a metal or a magnet, or held hydrogen."}, "notes": ["The crystal is taken as perfectly ordered, and any mixing of its elements on one kind of site, as in a solid solution, would usually lower the conductivity, and greatly if their masses differ widely.", "The conductivity is a mean over directions, for the perfect lattice as it is at 0 K, whether or not that survives to this temperature.", "The force constants were fitted to the forces in 50 randomly displaced supercells, with Born charges found by perturbation theory with PBEsol+U, on the crystal as relaxed in that, with a U of 8.8 eV on Eu.", "The forces are those of the ferromagnetic state that was calculated, at 0 K. Heat that the spins carry is left out, and so is their scattering of phonons. That scattering would lower the lattice's part, above all where the spins are disordered. In our test at 300 K, MnF₂, MnO and MnTe, and NiO and Fe₂O₃ with a U, came out at 0.7 to 1.4 times their measured conductivities, but Cr₂O₃ at 3.4 times.", "The strongest bonds set the cubic forces' share, which says little of a loosely held atom.", "The carriers' medians are weighted by the heat that each mode carries, and that of the free path needn't be the product of the other two. These medians follow whichever modes still carry the heat, so more scattering can raise them.", "Branches are counted from the lowest at each wavevector.", "The phonons' mesh has 189 wavevectors, and a listed mode's share of the heat is that of all its equivalent wavevectors together. The modes nearest Γ also stand for the longer waves that the mesh misses, so their shares, and those of the lowest frequencies, depend on the mesh.", "Tunnelling between branches is in the conductivity, and is left out of the shares of the heat and of the medians.", "An element's sites are numbered in the order in which the structure lists them.", "The heat capacity and the diffusivity too are the vibrations' alone.", "Wavevectors q are in the reciprocal axes of the conventional cell.", "The remaining notes are on the crystal's structure and ground state.", "r²SCAN puts Eu's filled 4f levels too high, which narrows the gap of a compound of divalent Eu or closes it, and its volume can be 5% too small. It also binds trivalent Eu too weakly, by about 0.6 eV for each Eu atom beyond its usual error, in our test against measurement.", "Beside the open 4f shell of trivalent Ce, Eu or Yb, the gap in r²SCAN usually opens at the 4f levels, and was 4 to 8 times too narrow in our tests on five oxides.", "r²SCAN can choose the wrong magnetic order, or give one to a crystal that really has none."], "caution": "Some of these results are doubtful; see the notes after them.", "structure": {"cell": {"a": 11.533, "b": 6.612, "c": 5.262}, "sites": [["Na", "4a", 0, 0, 0], ["Eu", "4c", 0.2222, 0.25, 0.4916], ["Ge", "4c", 0.4064, 0.25, 0.9383], ["O", "4c", 0.0475, 0.25, 0.6837], ["O", "4c", 0.3953, 0.25, 0.2671], ["O", "8d", 0.1677, 0.5454, 0.2889]], "relaxed_in": "r²SCAN", "starting_structure": "a calculated one from the Materials Project"}, "values": {"conductivity_W_per_m_K": 1.9, "conductivity_by_axis_W_per_m_K": {"a": 1.7, "b": 2.2, "c": 1.9}, "isotopically_pure_conductivity_W_per_m_K": 2.0, "conductivity_in_100_nm_grains_W_per_m_K": 1.6, "conductivity_by_axis_within_one_100_nm_grain_W_per_m_K": {"a": 1.4, "b": 1.9, "c": 1.6}, "frequency_below_which_heat_is_carried_in_100_nm_grains_cm-1": {"50%": 58, "90%": 154}, "percent_of_heat_by_the_lowest_three_branches_in_100_nm_grains": 62, "lattice_thermal_diffusivity_mm2_per_s": 0.72, "isochoric_heat_capacity_MJ_per_m3_K": 2.7, "heat_carriers": {"median_free_path_nm": 14, "median_speed_km_per_s": 2.5, "median_lifetime_ps": 5.5, "percent_of_heat_capacity_that_carries_half_the_heat": 0.73}, "frequency_below_which_heat_is_carried_cm-1": {"50%": 50, "90%": 134}, "percent_of_heat_by_frequency_cm-1": {"0 to 50": 52, "50 to 100": 32, "100 to 150": 8, "150 to 200": 2, "200 to 250": 1, "250 to 300": 1, "over 300": 5}, "percent_of_heat_by_branch": {"1": 29, "2": 22, "3": 17, "4": 5, "5": 5, "6": 1, "7 to 84": 20}, "modes_that_carry_the_most_heat": [{"branch": 3, "at": "q = (0, 1/7, 0)", "equivalent_wavevectors": 2, "frequency_cm-1": 37, "speed_km_per_s": 4.9, "lifetime_ps": 20, "percent_of_heat": 5.4}, {"branch": 1, "at": "q = (0, 1/7, 1/9)", "equivalent_wavevectors": 4, "frequency_cm-1": 27, "speed_km_per_s": 2.6, "lifetime_ps": 31, "percent_of_heat": 4.3}, {"branch": 1, "at": "q = (1/3, 0, 1/9)", "equivalent_wavevectors": 4, "frequency_cm-1": 33, "speed_km_per_s": 2.6, "lifetime_ps": 20, "percent_of_heat": 3.5}, {"branch": 3, "at": "q = (0, 0, 1/9)", "equivalent_wavevectors": 2, "frequency_cm-1": 36, "speed_km_per_s": 4.9, "lifetime_ps": 13, "percent_of_heat": 3.5}, {"branch": 2, "at": "q = (0, 1/7, 0)", "equivalent_wavevectors": 2, "frequency_cm-1": 20, "speed_km_per_s": 2.8, "lifetime_ps": 32, "percent_of_heat": 2.8}, {"branch": 2, "at": "q = (1/3, 1/7, 1/9)", "equivalent_wavevectors": 8, "frequency_cm-1": 38, "speed_km_per_s": 2.5, "lifetime_ps": 11, "percent_of_heat": 2.8}, {"branch": 1, "at": "q = (1/3, 1/7, 0)", "equivalent_wavevectors": 4, "frequency_cm-1": 30, "speed_km_per_s": 2.5, "lifetime_ps": 17, "percent_of_heat": 2.5}, {"branch": 1, "at": "q = (1/3, 1/7, 1/9)", "equivalent_wavevectors": 8, "frequency_cm-1": 36, "speed_km_per_s": 2.6, "lifetime_ps": 8.6, "percent_of_heat": 2.4}], "heat_capacity_weighted_anharmonic_linewidth_percent_of_frequency": 5.6, "cubic_forces_at_classical_thermal_displacements_percent_of_harmonic": 25, "four_phonon_percent_of_heat_carrying_phonons_scattering": 10, "tunnelling_percent_of_conductivity": 21}, "ground_state": {"method": "r²SCAN", "program": "dft", "energy_above_hull_meV_per_atom": 0, "magnetic_order": "ferromagnetic"}, "notes_on_the_results": {"notes": ["The conductivity would be 9% higher without four-phonon scattering, and unchanged in the relaxation-time approximation.", "Our own correction for the longest sound waves, which phono3py's mesh samples poorly, gives 12% of the conductivity.", "The grains' walls are taken to scatter every phonon. The conductivity in grains includes 0.41 W/(m K) of tunnelling, which was calculated again with the walls' scattering added to the modes' widths. The values by axis within one grain include tunnelling.", "Tunnelling isn't calculated again for the mean values without four-phonon scattering and with one isotope of each element, but is held at 0.41 W/(m K).", "By the fitted force constants, the lowest optical mode at Γ is 63 cm⁻¹, moving the atoms mostly along b, with 74% of its kinetic energy on Eu, 15% on Ge and 11% on O (10% on O3); and the lowest mode of the waves that double the cell, at q = (1/2, 0, 0), is 38 cm⁻¹, moving the atoms mostly along b, with 53% of its kinetic energy on Eu, 22% on Ge and 18% on O (10% on O3). Under 40 cm⁻¹ the fit can be off by tens of cm⁻¹, and can hide a weak instability. A mode can be low because its atoms are heavy, so these shares needn't show which atom is held most loosely.", "At 600 K its phonons are strongly damped. Heat then also shifts their frequencies, which is left out, and can change the value by a third or more.", "A separate calculation of its harmonic spectrum, by frozen waves, found no imaginary mode at its own wavevectors.", "The remaining notes are on the crystal's structure and ground state.", "Its Eu has a moment of about 6 μB, which marks it as trivalent, or nearly so. The real trivalent ion has no moment in its ground state, since its orbital moment, which is left out here, cancels its spin. r²SCAN also puts its one empty majority-spin 4f level at or just above the Fermi level, which closes any real gap or makes it far too narrow."]}, "run_times": {"this_property": ["Drawing of randomly displaced supercells: 2 s on 4 vCPUs (AMD EPYC).", "r²SCAN single point, 54 runs (spin-polarised): from 45 s (112 atoms, 4 k-points) to 5.8 min (140 atoms, 6 k-points) on 16 vCPUs, summing to 2.1 h.", "PBEsol+U single point, 2 runs (28 atoms, 24 k-points, spin-polarised): 26 to 37 s each on 4 vCPUs (Intel Xeon).", "PBEsol+U single point (28 atoms, 108 k-points, spin-polarised): 90 s on 16 vCPUs (Intel Xeon).", "PBEsol+U search for the lowest filling of the orbitals (28 atoms, 8 k-points, spin-polarised, light settings): 3.6 min on 4 vCPUs (Intel Xeon).", "PBEsol+U relaxation (28 atoms, 24 k-points, spin-polarised, 6 steps): 22 s on 16 vCPUs (AMD EPYC).", "PBEsol+U single point with band energies, 3 runs (28 atoms, 108 k-points, spin-polarised): from 23 s (bands at 35 k-points) to 30 s (bands at 14 k-points) on 16 vCPUs (AMD EPYC), summing to 80 s.", "PBEsol+U DFPT permittivity and Born charges with their ground state (28 atoms, 24 k-points, 192-point k-mesh for the field's response in a reduced basis, spin-polarised): 4.2 min on 16 vCPUs (AMD EPYC).", "phono3py and FourPhonon, phonon Boltzmann transport with three-phonon scattering and randomly sampled four-phonon processes, after a fit of force constants to given forces (28 atoms, 189 three-phonon q-points): 6.6 min on 16 vCPUs (AMD EPYC).", "Together these used 37 vCPU-hours."]}}